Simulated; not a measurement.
{"formula": "Ba2USbSe6", "space_group": "P2_1/c", "property": "electric field gradients and quadrupole couplings", "method": {"name": "r²SCAN+rVV10", "program": "dft", "known_error": "In our tests on 74 crystals, none a known magnet or with a U, 83 quadrupole couplings lay typically 10% from the measured ones, but small ones can be far off, and in four salts with nearly degenerate d orbitals Fe's Mössbauer splittings were mostly 1.6 to 3 times too large."}, "notes": ["The gradients are for atoms at rest. Vzz is the tensor's principal value of largest size. A coupling is the size of eQVzz/h, for the isotope's tabulated quadrupole moment Q (Stone, IAEA, INDC(NDS)-0833, 2021). A site's number counts its element's sites in the structure's order.", "Spin–orbit coupling is left out, which can move the gradients at and beside U and Sb. In our tests it moved some heavy elements' by next to nothing, and Bi's in Bi₂Se₃ by over half.", "The gradients are those of the magnetic state, whose order, uneven filling of the orbitals or slight distortion can give a site a gradient or an asymmetry that the structure's symmetry forbids. Where it makes a site's atoms differ, the largest is given. An NQR line leaves out the hyperfine field of that order, which would split it.", "The remaining notes are on the crystal's structure and ground state.", "A partly filled 5f shell has several states in r²SCAN, and a calculation can end in one that is up to 0.1 eV per atom above the lowest, with another gap and another ranking of the magnetic orders.", "The ground state's moments on uranium are the spins alone, without the orbital moments that spin–orbit coupling brings. The real moments on uranium, and their order, may be quite different, or they may vanish.", "r²SCAN puts the filled 5f levels of uranium too high and the empty ones too low, so the real gap may be much wider than r²SCAN's.", "r²SCAN+rVV10 can choose the wrong magnetic order, or give one to a crystal that really has none."], "caution": "Some of these results are doubtful; see the notes after them.", "values": {"sites": {"Ba": {"Vzz_1e21_V_per_m2": -4.04, "asymmetry": 0.38, "isotope": "137Ba", "quadrupole_coupling_size_MHz": 23.1, "highest_NQR_line_MHz": 11.8}, "U": {"Vzz_1e21_V_per_m2": null}, "Sb": {"Vzz_1e21_V_per_m2": 1.8, "asymmetry": 0.83, "Vzz_axis": "towards a neighbouring Se", "isotope": "121Sb", "quadrupole_coupling_size_MHz": 23.6, "highest_NQR_line_MHz": 6.43}, "Se1": {"Vzz_1e21_V_per_m2": 15.5, "asymmetry": 0.12}, "Se2": {"Vzz_1e21_V_per_m2": 15.5, "asymmetry": 0.29}, "Se3": {"Vzz_1e21_V_per_m2": 15.1, "asymmetry": 0.29}}}, "structure": {"cell": {"a": 7.33, "b": 7.784, "c": 12.912, "beta": 124.19}, "sites": [["Ba", "4e", 0.2771, 0.0802, 0.7511], ["U", "2a", 0, 0, 0], ["Sb", "2d", 0.5, 0, 0.5], ["Se", "4e", 0.1532, 0.0141, 0.2467], ["Se", "4e", 0.232, 0.6987, 0.047], ["Se", "4e", 0.352, 0.1906, 0.0453]], "relaxed_in": "r²SCAN+rVV10", "starting_structure": "a calculated one from the Alexandria database"}, "ground_state": {"method": "r²SCAN+rVV10", "program": "dft", "energy_above_hull_meV_per_atom": 20, "magnetic_order": "antiferromagnetic"}, "notes_on_the_results": {"notes": ["In 10²¹ V/m², Vzz comes out as +5.24 (asymmetry 0.29) at U. That isn't given as a value, since the f shell may be partly filled, and this calculation can't be relied on for which of its orbitals are filled.", "By Löwdin's projections, Sb's p orbital along the axis of Vzz holds 0.78 electrons, and the two across it 0.78 each on average. These counts move charge from anions to cations, so they compare only between sites with like neighbours, and to about 0.03 electron. In our tests an imbalance of under 0.2 electron followed the gradient poorly.", "Where the asymmetry is near 1, Vzz's sign and axis say little.", "The remaining notes are on the crystal's structure and ground state.", "The ground state's band edges weren't searched for again with spin–orbit coupling, so its gap with that may be too wide."]}, "run_times": {"this_property": ["r²SCAN+rVV10 single point with electric field gradients (40 atoms, 32 k-points, spin-polarised): 94 s on 16 vCPUs (AMD EPYC).", "r²SCAN+rVV10 single point (40 atoms, 32 k-points, spin-polarised): 3.5 min on 16 vCPUs (Intel Xeon).", "Together these used 81 vCPU-minutes."]}}